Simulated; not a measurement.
{"formula": "BaMnPdAs2", "space_group": "I-4m2", "property": "altermagnetism and spin splitting", "method": {"name": "r²SCAN", "program": "dft", "known_error": "Its classing of a given order agreed with a second analysis for all 137 antiferromagnets in our tests, so it is as sure as the calculated order and structure."}, "notes": ["The remaining notes are on the crystal's structure and ground state.", "r²SCAN can give a metal moments that are too large, or that the real one lacks, and can choose the wrong order."], "caution": "The crystal's structure or ground state is in some doubt; see the notes after the results.", "structure": {"cell": {"a": 4.244, "c": 12.549}, "sites": [["Ba", "2a", 0, 0, 0], ["Mn", "2c", 0, 0.5, 0.25], ["Pd", "2d", 0, 0.5, 0.75], ["As", "4e", 0, 0, 0.3596]], "relaxed_in": "r²SCAN", "starting_structure": "a calculated one from the Alexandria database"}, "values": {"is_altermagnet": false, "largest_spin_moment_within_a_sphere_μB": 3.82}, "ground_state": {"method": "r²SCAN", "program": "dft", "energy_above_hull_meV_per_atom": 48, "magnetic_order": "antiferromagnetic"}, "notes_on_the_results": {"notes": ["In the calculated order, spins are parallel out to 6.00 Å, and opposed in half of the Mn–Mn pairs at 6.95 Å and in none at 8.49 Å. The real crystal's pattern can be another.", "It isn't an altermagnet, since a translation takes one spin's atoms to the other's, which makes the two spins' bands the same at every k-point. None of the orders that were searched is one.", "The remaining notes are on the crystal's structure and ground state.", "In its magnetic order, a distortion shifts atoms by up to 0.03 Å, which is averaged out in the structure that is given."]}}